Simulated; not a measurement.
{"formula": "Ca2CrNi3P4", "space_group": "P-4m2", "property": "magnetocrystalline anisotropy and orbital moments", "method": {"name": "r²SCAN with spin–orbit coupling, in the projected form, by second variation, summed by tetrahedra", "program": "dft", "known_error": "On 20 ferromagnetic metals in our tests, given their measured structures and orders, it had the measured easy direction for 16 and the anisotropy constant within a factor of two for 10, but another order can reverse its sign. r²SCAN has no unique form for spins that can tilt. On 60 random magnets with small cells, in the DFT code but with smearing, older PAW data and coarser k-meshes, the spin–orbit part in its multicollinear form, which we trust less, differed from the projected form's by a median of 21%, and had the other sign for 6. In the projected form, second variation came within 10% of self-consistent runs for 56 of the 58 of those that had both."}, "notes": ["The anisotropy field is 2K/M, the magnetic hardness is √(K/μ₀M²), and the bound on the energy product is for a coercivity as large as that field.", "The anisotropy is for 0 K, and includes the dipolar energy. We haven't tested the orbital moments against measurements.", "An element's sites are numbered as they come in the structure.", "The remaining notes are on the crystal's structure and ground state.", "r²SCAN puts the magnetic metals Cr, Fe and Co too low in energy beside many of their compounds, so one that has been made can seem unstable, most of all where that element is among its competing phases.", "r²SCAN can give a metal moments that are too large, or that the real one lacks, and can choose the wrong order."], "structure": {"cell": {"a": 3.958, "c": 9.491}, "sites": [["Ca", "2g", 0, 0.5, 0.2627], ["Cr", "1a", 0, 0, 0], ["Ni", "1b", 0.5, 0.5, 0], ["Ni", "2g", 0, 0.5, 0.6137], ["P", "1c", 0.5, 0.5, 0.5], ["P", "1d", 0, 0, 0.5], ["P", "2g", 0, 0.5, 0.8582]], "relaxed_in": "r²SCAN", "starting_structure": "a calculated one from the Alexandria database"}, "values": {"anisotropy_constant_MJ_per_m3": 0.42, "anisotropy_energy_meV_per_magnetic_atom": 0.39, "easy_axis": "c", "direction_is_clear_of_the_k_point_error": true, "anisotropy_field_T": 5.0, "magnetic_hardness_parameter": 3.45, "bound_on_the_energy_product_kJ_per_m3": 9, "spin_magnetisation_T": 0.21, "orbital_moments_μB": {"spins along c": {"Cr": -0.018, "Ni1": 0.048, "Ni2": -0.004}, "spins along a": {"Cr": 0.001, "Ni1": 0.022, "Ni2": 0.001}}}, "ground_state": {"method": "r²SCAN", "program": "dft", "energy_above_hull_meV_per_atom": 47, "magnetic_order": "ferrimagnetic"}, "notes_on_the_results": {"notes": ["Spin–orbit coupling is added to the collinear state by second variation. In r²SCAN the spin moments within atomic spheres are Ca 0.03, Cr 2.70, Ni1 −0.43, P3 −0.10 μB. The magnetic atoms are taken to be those of Cr.", "The easy axis is c. Spins at right angles to it, along a, cost 0.394 meV per magnetic atom more, so K = 0.42 MJ/m³, to within about 0.04 from the k-points and how they are summed.", "In meV per magnetic atom, the energy along a less that along c is made of +0.389 from spin–orbit coupling in second variation with smearing, +0.013 from removing the smearing and −0.008 from the dipolar fields between the atoms (without a sample's shape). Half the change in each element's spin–orbit energy is Ca +0.008, Cr +0.303, Ni +0.109, P −0.032. That splits what two elements cause together equally between them, and would add up to the first part if second order were exact.", "Orbital moments are means over a site's atoms, projected on orthogonalised (Löwdin) atomic orbitals, in second variation, and positive where parallel to the atom's spin.", "The dipolar part is summed over the spin density of the run without spin–orbit coupling. It leaves out each atom's field on itself, taking an atom to be all the points that lie nearest to it. With touching spheres as the atoms, it would be +0.00 meV per magnetic atom, in place of −0.01.", "In its projected form, r²SCAN sees the spin density only along the direction that is being tested, so a tilt of the spins away from that direction has no exchange field.", "The finest k-mesh has 2,304 points. The directions' energies are summed on it by tetrahedra, which have no smearing but converge more slowly with the k-mesh. The density, the spin and orbital moments and the elements' shares have a Gaussian smearing of 0.1 eV. The PAW data and the cutoff, of 528 eV, are the defaults of the DFT code."]}, "run_times": {"this_property": ["r²SCAN single point (10 atoms, 288 k-points, spin-polarised): 22 s on 4 vCPUs (Intel Xeon).", "NumPy and SciPy, dipolar sum over the spin density: 4 s on 4 vCPUs (Intel Xeon).", "r²SCAN single point with force-theorem magnetic anisotropy, continued from the converged state (10 atoms, 288 k-points, 2,304-point k-mesh for the non-self-consistent bands, spin-polarised): 2.8 min on 4 vCPUs (Intel Xeon).", "Together these used 13 vCPU-minutes."]}}